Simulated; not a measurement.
{"step": "Si–H → bare Si + H on a nearby anion", "site": "a dangling bond on Si, backed by three O", "place": "4.6 Å into the amorphous SiO₂ from interface 1, the Si face, (0001), of 4H-SiC under SiO₂", "stack": "SiO₂ on the polar faces of 4H-SiC", "series": ["H that leaves one passivated site, to end on a nearby anion (at H189, a dangling bond on Si, backed by three O) in a stack of SiO₂ on the polar faces of 4H-SiC, by the charge", "the step X–H → bare X + H on a nearby anion (X is the site's own atom), at the dangling bonds in a stack of SiO₂ on the polar faces of 4H-SiC"], "model": "The clean cell has 282 atoms and is 11.1 × 11.1 Å in the plane. It repeats 15 Å of 4H-SiC and 11 Å of amorphous SiO₂, with no vacuum. In the plane the 4H-SiC has r²SCAN's lattice constant (a = 3.078 Å). The film is one small, fully bonded network of about 2.2 g/cm³, which stands in for the glass. Interface 1 has 11 Si–O bonds to the film, with one C adatom on three Si. Interface 2 has eight C–Si and three C–O bonds to the film. The cell is one of 48 networks that were annealed by switching bonds under a model of springs, with eight H atoms on chosen sorts of site. The learned potential PET-MAD relaxed the lowest, and r²SCAN chose among eight for a low energy, a clean gap, a small field in the channel and a usual density. The cell was aged until 47 anneals and pushes with PET-MAD proposed nothing that r²SCAN put 0.01 eV lower. r²SCAN then relaxed its atoms and its period. A real interface has many local structures, and this is only one.", "method": "Plane-wave PAW DFT in our DFT code, with waves that fade out about a cutoff of 510 eV and end at 561, the one k-point (¼, ¼, ¼) and 0.01 eV of Gaussian smearing. A model of springs sketched routes for this step, with its possible partners and the sides from which they meet. A learned potential followed those, and proposed 4 routes. The meta-GGA r²SCAN took a single point at each one's top, and relaxed the ends of each, with all atoms free in a fixed lattice. It ran a climbing-image nudged elastic band of five inner images on 3 of them, and the one with about the lowest top is given, with a preference for the named bonds and for low ends. The screened hybrid HSE06 then relaxed that route's ends and band again. The values in the double range-separated hybrid HISS are single points on HSE06's structures. The values in the GGA RPBE are single points on r²SCAN's structures. The periodic images of each stage's fitted dipole are removed by this study's own model of layered dielectrics. Every functional's start, top and end were solved with a search for lower electronic states. This is one step at one site of one model, and another mechanism can be lower. The energies have no vibrations, tunnelling or temperature.", "known_errors": "Against 10 measured activation energies of H₂'s reaction with dangling bonds and of the H's loss, with zero-point terms, HSE06 was 0.35 eV off on average (16% of their size). That missed our marks, but beat predicting no change between like cases. The others' mean misses were: HISS 0.36 eV (17%), r²SCAN 0.39 eV (18%). At the Si and Ge of a channel, its barriers counted from H₂ in the gas were on average 0.33 eV too low (21%), and its energies to free an H atom 0.48 eV too high (18%). Some of the measured barriers count from H₂ dissolved in the oxide, which could move that first error by 0.1 eV (6%) either way. Those are all in Si, SiGe, SiC or SiO₂, and no other material's, passivant's or step's energy was checked. In 162 cases drawn at random, a wider search from another seed found a top over 0.1 eV lower in r²SCAN for 11, by up to 1.05 eV (65% of its barrier). In 124 cases, VASP's r²SCAN barrier on the same structures differed by 0.01 eV on average (0.9%).", "conventions": "The reaction energy is the end's less the start's. Each is this route's own local minimum, with the reactants or the products side by side, and their lowest form can lie well under it. Atoms keep their numbers in the clean stack, but for added ones and the site's own H, which follow those, and z runs across the layers. Each near atom is given in one periodic image, so a bond may cross the cell's edge. An IAO charge is an atom's charge in our DFT code's intrinsic atomic orbitals.", "bonds_in_HSE06": {"broken": ["Si188–O224", "Si188–H283"], "formed": ["O224–H283"]}, "barrier_eV": {"HSE06": 3.69, "HISS": 4.01, "r²SCAN": 3.64, "RPBE": 3.34}, "reverse_barrier_eV": {"HSE06": 1.41, "HISS": 1.49, "r²SCAN": 1.24, "RPBE": 1.36}, "reaction_energy_eV": {"HSE06": 2.29, "HISS": 2.52, "r²SCAN": 2.4, "RPBE": 1.98}, "agreement_of_the_functionals": {"spread_of_the_barrier": "0.67 eV, or 18% of HSE06's barrier", "all_give_the_reaction_energy_one_sign": true}, "paths": {"HSE06": {"distance_along_it_angstrom": [0.0, 0.55, 1.2, 1.86, 2.57, 3.35, 4.0], "uncorrected_energy_eV": [0.0, 0.15, 1.36, 3.69, 2.62, 2.33, 2.29], "lengths_angstrom": {"Si188–O224": [1.66, 1.66, 1.74, 2.09, 2.64, 3.16, 3.74], "Si188–H283": [1.46, 1.45, 1.44, 1.6, 2.36, 3.06, 3.58], "O224–H283": [2.61, 2.46, 1.95, 1.31, 0.97, 0.97, 0.96]}}, "r²SCAN": {"distance_along_it_angstrom": [0.0, 0.67, 1.25, 1.87, 2.53, 3.26, 3.94], "uncorrected_energy_eV": [0.0, 0.25, 1.6, 3.64, 2.74, 2.44, 2.4], "lengths_angstrom": {"Si188–O224": [1.66, 1.66, 1.77, 2.14, 2.61, 3.07, 3.68], "Si188–H283": [1.46, 1.45, 1.44, 1.6, 2.31, 2.97, 3.54], "O224–H283": [2.61, 2.4, 1.9, 1.32, 0.98, 0.97, 0.97]}}}, "hydrogen's_vibrations_in_r²SCAN": {"moving_atoms_with_all_others_held": ["H283"], "harmonic_modes_per_cm": {"start": [819, 851, 2307], "top": ["1220i", 974, 1759], "end": [402, 886, 3628]}, "zero_point_energy_to_add_eV": {"barrier": {"H": -0.077, "D": -0.055}, "reverse_barrier": {"H": -0.135, "D": -0.096}, "reaction_energy": {"H": 0.058, "D": 0.041}}}, "rates": {"about": "Estimates as (kT/h) exp(−barrier/kT), with any zero-point term above, and with no entropy or tunnelling. They are for atoms that already lie as at that end, so the supply of a reactant isn't in them. A barrier under 0.15 eV has none, nor has a path with no top between its ends, or an end that is held or that lies over a dip. The isotope ratio is from the harmonic partition functions of the modes above. An error of 0.1 eV is a factor of 18 at 125 °C, and of 6 at 400 °C.", "forward at 125 °C": {"log10_per_second": {"HSE06": -32.8, "HISS": -36.9, "r²SCAN": -32.2, "RPBE": -28.4}, "spread_in_decades": 8.5, "rate_over_that_with_D_for_every_moving_H": 2.1}, "forward at 400 °C": {"log10_per_second": {"HSE06": -13.9, "HISS": -16.3, "r²SCAN": -13.5, "RPBE": -11.3}, "spread_in_decades": 5.0, "rate_over_that_with_D_for_every_moving_H": 1.7}, "reverse at 125 °C": {"log10_per_second": {"HSE06": -3.2, "HISS": -4.2, "r²SCAN": -1.1, "RPBE": -2.6}, "spread_in_decades": 3.1, "rate_over_that_with_D_for_every_moving_H": 3.8}, "reverse at 400 °C": {"log10_per_second": {"HSE06": 3.6, "HISS": 3.0, "r²SCAN": 4.9, "RPBE": 4.0}, "spread_in_decades": 1.9, "rate_over_that_with_D_for_every_moving_H": 2.4}}, "electrons_in_HSE06": {"gap of 4H-SiC, eV": 3.13, "start": {"iao_charges": {"H283": -0.15, "Si188": 1.55, "O224": -0.92}}, "top": {"iao_charges": {"H283": 0.19, "Si188": 1.15, "O224": -0.85}, "localised orbitals over the valence edge of 4H-SiC": [{"eV": -0.09, "spin": "both", "filling": 1.0, "largest_shares": {"Si188": 0.36, "O224": 0.21, "H283": 0.2, "O274": 0.06}}]}, "end": {"iao_charges": {"H283": 0.4, "Si188": 0.94, "O224": -0.83}, "localised orbitals over the valence edge of 4H-SiC": [{"eV": -0.28, "spin": "both", "filling": 1.0, "largest_shares": {"Si188": 0.56, "O274": 0.1}}]}}, "ends_in_HSE06": {"start": [{"atom": "H283", "bonds_angstrom": {"Si188": 1.46}}, {"atom": "Si188", "bonds_angstrom": {"H283": 1.46, "O274": 1.61, "O276": 1.619, "O224": 1.66}, "bond_angles_degrees": [105.1, 107.3, 108.1, 110.3, 112.5, 113.1]}, {"atom": "O224", "bonds_angstrom": {"Si205": 1.611, "Si188": 1.66}, "bond_angles_degrees": [119.0]}], "end": [{"atom": "H283", "bonds_angstrom": {"O224": 0.962}}, {"atom": "Si188", "bonds_angstrom": {"O276": 1.635, "O274": 1.658}, "bond_angles_degrees": [100.4]}, {"atom": "O224", "bonds_angstrom": {"H283": 0.962, "Si205": 1.605}, "bond_angles_degrees": [114.0]}]}, "near_atoms_in_HSE06_angstrom": {"start": {"H283": [-0.68, -0.19, 1.29], "O224": [0.76, -0.85, -0.77], "Si188": [0.37, -1.08, 0.82], "Si205": [-0.32, -1.21, -1.91], "O235": [-0.98, 2.07, -0.63], "O245": [1.27, 1.95, 0.62], "O248": [-1.63, -1.55, -1.02], "O276": [1.71, -0.89, 1.71], "O274": [-0.03, -2.64, 0.99], "Si218": [0.07, 2.95, 0.22], "O257": [-0.71, 0.04, -2.88], "O264": [-3.06, 0.63, -1.34], "O247": [3.44, 0.36, 0.29], "Si207": [2.88, 1.86, 0.51], "Si203": [3.18, -1.05, 1.06], "O230": [0.01, -2.49, -2.84], "O254": [-0.64, 3.44, 1.57], "O244": [3.21, -2.34, 0.09], "O222": [1.49, 2.44, -2.84], "Si199": [-0.96, -3.9, 0.72], "O259": [-3.07, -1.46, 2.45], "H182": [3.2, -1.68, -2.21], "C181": [3.22, -1.72, -3.29]}, "top, those over 0.1 Å from the start": {"H283": [0.0, 0.0, 0.0], "O224": [0.76, -0.68, -0.82], "Si188": [0.27, -1.05, 1.17], "O276": [1.73, -0.97, 1.87]}, "end, those over 0.1 Å from the start": {"H283": [0.96, 0.19, -0.75], "O224": [1.06, -0.65, -1.21], "Si188": [0.26, -1.48, 2.34], "O248": [-1.49, -1.4, -0.92], "O276": [1.78, -0.97, 2.05], "O274": [0.08, -2.6, 1.13], "O257": [-0.84, 0.05, -2.92], "O247": [3.29, 0.32, 0.37], "Si203": [3.12, -1.09, 1.15], "O244": [3.07, -2.35, 0.15], "Si199": [-0.86, -3.86, 0.76]}}, "other_routes_in_r²SCAN": ["Its top lies 0.09 eV over the given one's.", "Its top lies 0.14 eV over the given one's.", "Its end relaxed to the start's bonds, or most of the way."], "run_times": ["r²SCAN relaxation in our DFT code (282 atoms): 48 s on 16 vCPUs (AMD EPYC).", "r²SCAN single point with a search for lower states in our DFT code, 4 runs (282 atoms): 100 to 393 s each on 16 vCPUs (AMD EPYC, Intel Xeon).", "sketches of the reaction's routes from a model of springs: 5 s on 2 vCPUs (AMD EPYC).", "searches for saddles and their ends with a learned potential, and not DFT (282 atoms): 17 s on one shared H100.", "r²SCAN single point in our DFT code, 4 runs (282 atoms): 31 to 86 s each on 16 vCPUs (AMD EPYC, Intel Xeon).", "r²SCAN relaxation of a reaction's end in our DFT code, 8 runs (282 atoms): 71 to 345 s each on 16 vCPUs (AMD EPYC, AMD EPYC 9755, Intel Xeon).", "r²SCAN elastic band in our DFT code, 3 runs (282 atoms): 918 to 2,048 s each on 16 vCPUs (Intel Xeon).", "HSE06 relaxation in our DFT code (282 atoms): 221 s on 16 vCPUs (AMD EPYC).", "HSE06 single point with a search for lower states in our DFT code (282 atoms): 29 s on one H200.", "HSE06 relaxation of a reaction's end in our DFT code, 2 runs (282 atoms): 287 to 431 s each on 16 vCPUs (Intel Xeon, Intel Xeon 6975P-C).", "HSE06 elastic band in our DFT code (282 atoms): 7,265 s on 32 vCPUs (Intel Xeon).", "HSE06 single point with a search for lower states in our DFT code, 3 runs (282 atoms): 31 to 34 s each on one H100.", "HISS single point with a search for lower states in our DFT code, 3 runs (282 atoms): 44 to 55 s each on one H100.", "HISS single point with a search for lower states in our DFT code (282 atoms): 53 s on one H200.", "RPBE single point with a search for lower states in our DFT code, 4 runs (282 atoms): 71 to 215 s each on 16 vCPUs (AMD EPYC, Intel Xeon).", "r²SCAN displacements of hydrogen in our DFT code, 3 runs (282 atoms): 142 to 361 s each on 16 vCPUs (AMD EPYC, Intel Xeon)."]}